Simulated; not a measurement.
{"formula": "Li3AtCl2", "space_group": "Imm2", "property": "effective masses", "method": {"name": "r²SCAN without spin–orbit coupling or phonons, as the bare bands' conductivity masses, averaged over each edge's carriers at 300 K", "program": "The DFT code and BoltzTraP2 26.3.1", "known_error": "Without spin–orbit coupling, masses in compounds of Tl, Pb, Bi, Po or At can be far off, and in our tests on two lead chalcogenides were about four times the measured ones or more."}, "notes": ["A carrier's mass is the harmonic mean over directions.", "The distance to the next band is the least at one k-point, among the states within 0.1 eV of the edge.", "Spin–orbit coupling on its heavy atoms can change the masses markedly.", "Coordinates of k are in the reciprocal axes of the conventional cell.", "The remaining notes are on the crystal's structure and ground state.", "Nearly all the compounds of At from which the hull is built are copies of like elements' compounds, so a missing competing phase is likelier than usual.", "Spin–orbit coupling, left out unless a result names it, is strong in At. In our r²SCAN tests it raised four astatides' formation energies by 0.2 eV per At atom, lowered KAtF₄'s by as much, and narrowed the astatides' gaps by up to 0.9 eV.", "The gap in r²SCAN is typically 20 to 30% too narrow, by our tests.", "With spin–orbit coupling a gap in r²SCAN is usually too narrow, so it needn't be nearer the real one than the gap without."], "caution": "Some of these results are doubtful; see the notes after them.", "structure": {"cell": {"a": 4.221, "b": 12.636, "c": 5.607}, "sites": [["Li", "2a", 0, 0, 0], ["Li", "4d", 0, 0.3096, 0.1235], ["At", "2b", 0, 0.5, 0.8384], ["Cl", "4d", 0, 0.1743, 0.8309]], "relaxed_in": "r²SCAN", "starting_structure": "a guess, made by putting other elements into another crystal's structure, with its cell estimated from like compounds, by learned potentials and a fit to DFT's volumes"}, "values": {"electron_mass_mₑ": 0.41, "electron_masses_by_direction_mₑ": {"along c": 0.37, "along b": 0.43, "along a": 0.45}, "electron_density_of_states_mass_mₑ": 0.41, "effective_density_of_conduction_states_at_300_K_per_cm3": 6.5e+18, "conduction_bottom_at": "Γ", "distance_to_the_next_conduction_band_eV": 1.49, "hole_mass_mₑ": 0.9, "hole_masses_by_direction_mₑ": {"along a": 0.31, "along b": 25, "along c": 30}, "hole_density_of_states_mass_mₑ": 3.9, "effective_density_of_valence_states_at_300_K_per_cm3": 2e+20, "valence_top_at": "zone-boundary point k = (0, 1, 0)", "distance_to_the_next_valence_band_eV": 0.93}, "ground_state": {"method": "r²SCAN", "program": "dft", "energy_above_hull_meV_per_atom": 30, "magnetic_order": "none"}, "notes_on_the_results": {"notes": ["With spin–orbit coupling the valence top is at Γ, so the holes' masses may differ from these."]}, "run_times": {"this_property": ["r²SCAN single point with band energies, 4 runs (6 atoms, 64 k-points): from 16 s (bands at 77 k-points) to 41 s (bands at 251 k-points) on 4 vCPUs (Intel Xeon), summing to 1.9 min.", "r²SCAN single point with band energies, 2 runs (6 atoms, 64 k-points, bands at 320 k-points): 12 to 13 s each on 16 vCPUs (Intel Xeon).", "BoltzTraP2, band interpolation and Boltzmann transport (6 atoms, 2 bands, 621 irreducible k-points): 28 s on 4 vCPUs (AMD EPYC).", "Together these used 16 vCPU-minutes."]}}